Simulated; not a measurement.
{"formula": "Ca2YMoO6", "space_group": "C2/m", "property": "orbital make-up of the electronic states", "method": {"name": "r²SCAN+U (U = 2.7 eV on Mo), with Löwdin's projections of the states", "program": "our DFT code", "known_error": "In our tests on eleven compounds of Cr to Ni, VASP's U, which acts on other orbitals than our DFT code's, gave the d states 1 to 9 points more of the valence edge, in one made the lowest empty state another band's, and moved the d states' centre up by up to 0.4 eV and the anion's p down by up to 0.6 in the five where those were compared, while another choice of orbitals often changes a share by 10 to 60% of itself."}, "notes": ["Our DFT code projects the states on free atoms' orbitals, made orthogonal by Löwdin's method, and our own script averages over energy, so counts and shares are approximate.", "A shell's centre is the mean energy of the middle 80% of its filled states, over all its element's atoms, and its marks are the means around their 10% and 90% points. Its count includes its share of the bonds, so a formally empty shell has one too.", "What a shell has below the lowest energy that is counted, as in the 2s bands of N, O and F, is left out, so its count can be short.", "Energies are from the valence-band top, and states are counted down to −12 eV. A shell may have gaps between its marks, so its centre is a mean and needn't be a level. Weight in a distant band can pull a mark far out, and the centre too.", "The U lowers the filled states of the shell that it acts on and raises the empty ones, so these figures depend on its size.", "The shares of the highest filled and the lowest empty state are means over any states that are degenerate with them. Those within 0.3 eV can differ, since a flatter band nearby can outweigh that state.", "The rest of the states lies in shells that aren't named, such as most elements' outer s, or in no orbital, as between the atoms. Most metals' empty p shells aren't projected on, so their neighbours' counts and shares take in part of that weight.", "The empty d shell of Ca is projected on for the shares, and not for the counts.", "The d shells of Ca and Y are wide enough to take in part of the neighbours' states, so their weight in the filled states can be too high.", "The remaining notes are on the crystal's structure and ground state.", "The gap in r²SCAN+U may be too narrow, but a U on Mo or W can also open a gap in a crystal that is really a metal.", "r²SCAN+U can choose the wrong magnetic order, or give one to a crystal that really has none.", "A U can give moments to a compound with one d electron that really has none, as it does the metal SrVO₃, and VO₂, whose ions really pair."], "caution": "The crystal's structure or ground state is in some doubt; see the notes after the results.", "values": {"filled_shells": {"Y 4d": {"electrons_per_atom": 1.3, "centre_eV": -3.94, "lower_mark_eV": -5.6, "upper_mark_eV": -2.2}, "Mo 4d": {"electrons_per_atom": 3.5, "centre_eV": -4.8, "lower_mark_eV": -5.9, "upper_mark_eV": -0.7}, "O 2p": {"electrons_per_atom": 5.1, "centre_eV": -3.35, "lower_mark_eV": -5.4, "upper_mark_eV": -2.0}}, "shares_within_0.3_eV_of_the_valence_band_top_percent": {"Mo 4d": 49, "O 2p": 41, "Y 4d": 3, "Ca 3d": 3, "the rest": 4}, "shares_within_0.3_eV_of_the_conduction_band_bottom_percent": {"Mo 4d": 67, "O 2p": 19, "Y 4d": 8, "Ca 3d": 3, "the rest": 3}, "shares_of_the_highest_filled_state_percent": {"Mo 4d": 48, "O 2p": 43, "Ca 3d": 3, "the rest": 5}, "shares_of_the_lowest_empty_state_percent": {"Mo 4d": 68, "O 2p": 15, "Y 4d": 11, "Ca 3d": 3, "the rest": 3}}, "structure": {"cell": {"a": 9.727, "b": 5.789, "c": 5.696, "beta": 124.86}, "sites": [["Ca", "4i", 0.2479, 0, 0.7145], ["Y", "2a", 0, 0, 0], ["Mo", "2d", 0, 0.5, 0.5], ["O", "4i", 0.2758, 0, 0.1566], ["O", "8j", 0.0689, 0.2597, 0.3331]], "relaxed_in": "r²SCAN+U (U = 2.7 eV on Mo)", "starting_structure": "a calculated one from the Alexandria database"}, "ground_state": {"method": "r²SCAN+U", "program": "our DFT code", "energy_above_hull_meV_per_atom": 53, "magnetic_order": "antiferromagnetic"}, "notes_on_the_results": {"notes": ["The remaining notes are on the crystal's structure and ground state.", "The electrons with a U may settle in several states, and this is the lowest that a search found in this cell."]}, "run_times": {"this_property": ["Our DFT code, r²SCAN+U single point with density of states, 2 runs (20 atoms, 75 k-points, 700-point k-mesh for the density of states, spin-polarised): 3.0 to 3.5 min each on 16 vCPUs.", "Of these, the runs added for the analysis of the shells (methods run: r²SCAN+U) used 56 vCPU-minutes.", "Of these, the runs added for the analysis of the band edges (methods run: r²SCAN+U) used 49 vCPU-minutes.", "A calculation may also rest on runs that weren't added for it."]}}